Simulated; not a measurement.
{"formula": "LiRhSnO4", "space_group": "Imma", "property": "relaxed structure and formation energy", "method": {"name": "r²SCAN", "program": "dft", "known_error": "On oxides and halides in our tests, it missed measured formation enthalpies by 0.07 eV per atom and volumes by 1% on average. Its competing phases and elements may have used any of our builds. Put on one zero, their energies agreed within 0.13 meV per atom in nine of ten, but about one magnetic run in fifty ended in another state."}, "notes": ["A learned potential took the relaxation's first steps, and DFT finished it. No distortion of lower symmetry was looked for, except any that an order of spins or orbitals brings, so the crystal may be unstable against one.", "The values with spin–orbit coupling rest on a further run, with no atom moved. All the others leave it out.", "The hull is built from a list of measured and predicted phases of these elements, in the same method. Most of those were relaxed by a learned potential and then loosely by DFT, which in a few left the potential's cell as it was.", "In our tests the cohesive energies of 22 transition metals missed by 0.4 eV per atom on average, and a compound carries its elements' errors in proportion.", "A label such as O1 counts that element's sites, in the structure's order.", "The formation energy is relative to bcc Li, fcc Rh, grey Sn and O₂ molecules.", "Our list of phases has no other structure of this formula, so none was compared.", "In our tests on compounds of Rh, Ir, Pd, Pt or Au with oxygen or a halogen, the gap in r²SCAN was typically 30 to 50% narrower than HSE06's, which may itself be too wide."], "values": {"formation_energy_eV_per_atom": -1.626, "energy_above_hull_meV_per_atom": 0, "cohesive_energy_eV_per_atom": 4.72, "band_gap_eV": 1.83, "gap_is_direct": true, "least_direct_gap_eV": 1.83, "density_g_per_cm3": 5.93, "volume_Å3_per_atom": 11.69, "magnetic_order": "none", "formation_energy_with_spin_orbit_eV_per_atom": -1.624, "band_gap_with_spin_orbit_eV": 1.82, "least_direct_gap_with_spin_orbit_eV": 1.82, "dimensions_of_bonding": 3, "is_polar": false, "nearest_neighbours_Å": {"Li–O": 2.0, "Rh–O": 2.06, "Sn–O": 2.06}, "neighbours": {"Li": "4 O (2 at 2.00 and 2 at 2.11 Å) [LiO₄ tetrahedron]", "Rh": "6 O (4 at 2.06 and 2 at 2.07 Å) [RhO₆ octahedron, angles 84 to 96°]", "Sn": "6 O (2 at 2.06 and 4 at 2.10 Å) [SnO₆ octahedron, angles 84 to 96°]", "O1": "2 Rh at 2.06 Å, 1 Sn at 2.06 Å and 1 Li at 2.11 Å", "O2": "1 Li at 2.00 Å, 1 Rh at 2.07 Å and 2 Sn at 2.10 Å"}, "shortest_distances_of_other_pairs_Å": {"Rh–Rh": 3.05, "Rh–Sn": 3.06, "Sn–Sn": 3.12, "Li–Rh": 3.54, "Li–Sn": 3.58, "Li–Li": 3.75}, "lowest_mixture_of_other_formulas": [{"formula": "LiRhO2", "space_group": "R-3m", "share_of_atoms": 0.571, "formation_energy_eV_per_atom": -1.425, "structure_is_from": "the Materials Project"}, {"formula": "SnO2", "space_group": "P4_2/mnm", "share_of_atoms": 0.429, "formation_energy_eV_per_atom": -1.869, "structure_is_from": "the Materials Project"}], "energy_above_that_mixture_meV_per_atom": -10}, "structure": {"cell": {"a": 6.097, "b": 6.242, "c": 8.603}, "sites": [["Li", "4e", 0, 0.25, 0.6213], ["Rh", "4c", 0.25, 0.25, 0.25], ["Sn", "4a", 0, 0, 0], ["O", "8h", 0, 0.0284, 0.2387], ["O", "8i", 0.2289, 0.25, 0.0099]], "relaxed_in": "r²SCAN", "before_relaxation": {"source": "a calculated one, made by putting other elements into a structure from the Materials Project or the Crystallography Open Database and relaxing it with the learned potential PET-OMat", "space_group": "Imma", "cell": {"a": 6.161, "b": 6.322, "c": 8.711}, "sites": [["Li", "4e", 0, 0.25, 0.6185], ["Rh", "4c", 0.25, 0.25, 0.25], ["Sn", "4a", 0, 0, 0], ["O", "8h", 0, 0.0306, 0.2397], ["O", "8i", 0.231, 0.25, 0.0117]]}}, "notes_on_the_results": {"notes": ["Through its 4 O, Li shares corners with 6 Rh and 6 Sn. Through its 6 O, Rh shares edges with 2 Rh and 4 Sn, and corners with 6 Li. Through its 6 O, Sn shares edges with 4 Rh and 2 Sn, and corners with 6 Li.", "The relaxed crystal is itself among the listed phases, one from Alexandria.", "No moments survive from a start with parallel spins.", "The band gap is direct, at the zone-boundary point k = (0, 0, 1). Here k is in the reciprocal axes of the conventional cell."]}, "run_times": {"relaxation_and_ground_state": ["The learned potential PET-MAD, first guess at the structure, which DFT may not use (14 atoms): 12 s on 4 vCPUs (Intel Xeon).", "r²SCAN single point, 2 runs (14 atoms): 9 s (4×4×4 k-mesh, spin-polarised) and 12 s (6×6×6 k-mesh) on 4 vCPUs (Intel Xeon 6975P-C).", "r²SCAN relaxation (14 atoms, 4×4×4 k-mesh, 6 steps): 11 s on 4 vCPUs (AMD EPYC 9R45).", "r²SCAN single point with band energies (14 atoms, 4×4×4 k-mesh, bands at 92 k-points): 7 s on 16 vCPUs (Intel Xeon).", "r²SCAN single point with band energies, 2 runs (14 atoms, 4×4×4 k-mesh): 11 s (bands at 31 k-points) and 13 s (bands at 14 k-points) on 4 vCPUs (Intel Xeon).", "r²SCAN single point (14 atoms, 48 k-points): 7 s on 4 vCPUs (Intel Xeon).", "r²SCAN+SOC single point with band energies (14 atoms, 48 k-points, bands at 9 k-points): 12 s on 16 vCPUs (Intel Xeon).", "Together these used 10 vCPU-minutes."]}}